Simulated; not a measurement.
{"step": "Mo(CH2CHCH2)Cp(CO)2* → Mo(cyclo[CCHCHCHCH])(CH2CHCH2)(CO)2* + H*", "covered_by": "CH2CHCH2*, 3 in the cell, or 1.7 a nm²", "abbreviations": {"Cp": "cyclopentadienyl, C5H5"}, "face": "Mo(110)", "about": "Part of a network of reactions for the thermal atomic layer deposition of Mo on itself. The slab was cut from the crystal at rev-vdW-DF2's lattice (a = 3.149 Å), and is 6.7 Å thick, with its lowest 50% of atoms held. In rev-vdW-DF2's tests of this slab with Cl, CO and an adatom, a finer k-mesh than the energies' moved an energy of adsorption by up to 0.03 eV (1.5%), a wider cell (where the site was the same) by 0.02 eV (0.8%), and more held layers by 0.02 eV (0.9%), where the percentages are of those energies' mean size. ", "method": "Plane-wave PAW DFT in our DFT code. rev-vdW-DF2 made the structures and vibrations, from starts that learned potentials proposed, and r²SCAN+rVV10, optB88-vdW and RPBE are single points on those structures. optB88-vdW is close kin to rev-vdW-DF2, so their agreement shows little. RPBE has no dispersion, so it binds large fragments too weakly, to the slab and to each other. A star marks what is adsorbed. Energies are electronic, with no zero-point energy unless they say so. PET-MAD ran with D3 dispersion. The slab is Mo100, with its lowest 50 atoms held, in a cell of 1.75 nm² by 25 Å, with a dipole correction. Its k-mesh is 2×2 shifted for structures and 3×3 for energies, which are extrapolated from a Gaussian smearing of 0.2 eV. Each energy had a search for lower electronic states. rev-vdW-DF2's also tested for a magnet, and the other methods have spin only where it found one. In a bond or a structure the slab's atoms are marked (s) and the layer's (l), and z is from the slab's highest atom under the layer alone. Atoms count as bonded within 1.22 times the sum of their covalent radii plus 0.1 Å, and hollows of different stacking aren't told apart. Wavenumbers are with the slab held still, so by the reduced mass the stretch of a bond to one of its atoms is too low, by up to about half where that atom is much the lighter. The layer is held still too, so the stretch of a heavy atom's bond to one of its light atoms can be several times too low. The layer's copies are spectators, and whatever the equation names is added to them. Every structure has that same count, which stay whole on the slab but are arranged anew, and its energy is taken against the layer alone, as its own search arranged it, which needn't be the lowest way. What is added can squeeze the spectators into the rest of a small cell, which can cost more than on a wide face at this coverage. Only a metal atom that is added, bare or in a complex, may bond to spectators, and not if one of its ligands is their like. Any other bond to one counts as another species, and so as another step. Whether such a layer would form, or last at a process's temperature, isn't tested here. Each reactant and product is at its lowest found, in a cell of its own with the whole layer. But Mo(CH2CHCH2)Cp(CO)2* was sought by landing the free molecule, so a lower form may lie behind a barrier. A path may pass through such a form, and the values still count from the given one.", "the_layer_alone_in_rev-vdW-DF2": {"copies_by_their_bonds": {"C to 1 Mo; C to 3 Mo (×2); H to 1 Mo (×2)": 2, "C to 1 Mo; C to 2 Mo; C to 3 Mo; H to 1 Mo (×2)": 1}}, "search": "The learned potential PET-MAD began 18 scans and 40 guesses with the bonds half made, tried tops in 112 further arrangements of the spectators, and refined the lowest. DFT tried 2 of its lowest paths, and a lower one may exist. Moves between sites, of the spectators too, are taken to be faster than the step.", "known_errors": ["Against 15 barriers of small molecules on Ru, Rh, Ir and NiAl, derived from measurements (three are those of functionals that match molecular beams, one of them RPBE), the mean absolute error was 0.41 eV (46% of the mean size) in rev-vdW-DF2, 0.50 (55%) in r²SCAN+rVV10, 0.35 (39%) in optB88-vdW and 0.16 (18%) in RPBE. On average rev-vdW-DF2 put the 7 from the gas 0.56 eV (77%) too low, the 5 splittings on the surface 0.29 eV (31%) too low and the 3 recombinations 0.28 eV (22%) too high. In rev-vdW-DF2, 29 differences between them of over 0.2 eV (0.87 on average) were 58% off, and 86% had the right sign. So rev-vdW-DF2 missed our pass mark (0.2 eV and 25%, with differences under 50% off and 85% right in sign). RPBE met it. Trends between faces are barely tested. No measured case had a halogen, a precursor or a large ligand, or was on Mo or a silicide.", "In all 26 whole reactions that were checked against tabulated enthalpies (of metal halides, carbonyls and RuO₄), all four methods put the way from the gaseous precursor to the film too far uphill, by a mean 1.6 to 1.9 eV a molecule (47% to 57% of the mean size). Their spread doesn't show this error, and how it's shared among the steps is unknown.", "That check is of clean faces. Among spectators only two values were checked, water's binding among O on Ru and CO's barrier to burning among O on Rh (with 0.44 of a layer, against the measured 0.5), and the mean absolute error was 0.18 eV (20% of the mean size) in rev-vdW-DF2, 0.33 (37%) in r²SCAN+rVV10, 0.18 (21%) in optB88-vdW and 0.27 (30%) in RPBE. These are too few for a pass.", "A lower arrangement may exist. A fragment that is no step's reactant has seldom had such a start.", "Of 161 random states and tops on covered faces, a search twice as long from another seed found one lower by over 0.1 eV for 29 (18%), by 1.12 eV at most, and only a higher one for 25. It found one for 1 of the 2 that had none.", "In 14 random cases with no spin in the narrower cells, VASP's r²SCAN+rVV10 gave the saddles' heights over their two ends within 0.008 eV of this program's on average (1.0% of their mean size), and 0.04 eV at worst."], "outcome": "The top is a saddle that was converged on DFT's forces, with a negative curvature along its mode. DFT relaxations from its two sides gave the structures before and after it. Those could stop at 0.05 eV/Å, so either may be a shelf and no true minimum.", "top_above_the_reactants_eV": {"covered": {"rev-vdW-DF2": 1.12, "r²SCAN+rVV10": 1.19, "optB88-vdW": 1.2, "RPBE": 1.44, "range": "0.32 eV, 26% of their mean size (0.08 eV without RPBE)"}, "clean": {"rev-vdW-DF2": 0.95, "r²SCAN+rVV10": 1.1, "optB88-vdW": 1.05, "RPBE": 1.28}}, "top_above_the_free_molecule_eV": {"covered": {"rev-vdW-DF2": -3.66, "r²SCAN+rVV10": -4.11, "optB88-vdW": -3.31, "RPBE": -0.29, "range": "3.82 eV, 134% of their mean size (0.80 eV without RPBE)", "signs": "agree"}, "clean": {"rev-vdW-DF2": -4.22, "r²SCAN+rVV10": -4.65, "optB88-vdW": -3.81, "RPBE": -1.05}}, "rise_of_the_top_from_the_clean_face_eV": {"rev-vdW-DF2": 0.56, "r²SCAN+rVV10": 0.53, "optB88-vdW": 0.5, "RPBE": 0.76, "range": "0.26 eV, 44% of their mean size (0.06 eV without RPBE)", "signs": "agree"}, "entrance": "PET-MAD pressed the molecule through the layer onto the slab and lifted it off in several ways, and DFT relaxed only the highest point of the lowest one or two, with the height of its centre held and springs that keep its bonds from stretching far, which can raise it. A point whose layer then moved by over 0.8 Å is passed over, so the easiest way in may be lower. It lay 4.4 Å from the slab, and at -0.34 eV against the free molecule in rev-vdW-DF2. So no clear barrier over the gas was seen, but the potential may hide one further in.", "rates": {"about": "By transition-state theory, at kT/h over the highest in free energy of the top and the two sides, with no tunnelling, diffusion or count of equivalent paths. Where two fragments meet, a constant is per site, and is to be multiplied by both coverages. The adsorbate's atoms vibrate harmonically on a rigid slab, with imaginary modes and those under 50 cm⁻¹ raised to that, which understates the entropy of what is loosely bound. They leave out the layer's own vibrations and the entropy of its arrangements. The products apart have no energy here, so no rise to them is counted.", "°C": [200, 300, 400], "forward": {"rev-vdW-DF2_zero_point_change_to_the_top_eV": -0.18, "rev-vdW-DF2_prefactor_over_the_top_at_300_°C_per_s": "1.9e+12", "log10_rate_constant_per_s": {"rev-vdW-DF2": [2.2, 4.0, 5.3], "r²SCAN+rVV10": [1.5, 3.4, 4.8], "optB88-vdW": [1.4, 3.3, 4.7], "RPBE": [-1.2, 1.2, 2.9], "range": [3.4, 2.8, 2.4], "range_without_RPBE": [0.8, 0.7, 0.6]}}, "from_the_gas": {"about": "Of an ideal gas that is trapped at every collision, and then either leaves or takes this step, on 15 sites a nm². It assumes a free way to where the path begins, which may be a ready hole in the layer, so the real chance may be orders of magnitude lower.", "collisions_per_site_and_s_at_10_Pa": [5000.0, 4600.0, 4200.0], "log10_chance_per_collision_if_the_way_in_is_free": {"rev-vdW-DF2": [0.0, 0.0, 0.0], "r²SCAN+rVV10": [0.0, 0.0, 0.0], "optB88-vdW": [0.0, 0.0, 0.0], "RPBE": [-2.0, -3.0, -3.7], "range": [2.0, 3.0, 3.7], "range_without_RPBE": [0.0, 0.0, 0.0]}}}, "in_rev-vdW-DF2": {"apart": {"Mo(CH2CHCH2)Cp(CO)2*": "Mo to 4 Mo; C to 2 Mo (×3); H to 1 Mo; C to 3 Mo (×2); O to 1 Mo (×2)"}, "along_the_path": {"before": {"eV_against_the_top_on_the_structures_mesh": -0.7, "parting_C14–H15_Å": 1.09, "bonded": "Mo to 4 Mo; C to 2 Mo (×3); H to 1 Mo; C to 3 Mo (×2); O to 1 Mo (×2)"}, "top": {"eV_against_the_top_on_the_structures_mesh": 0.0, "parting_C14–H15_Å": 1.44, "bonded": "Mo to 4 Mo; C to 2 Mo (×3); H to 1 Mo (×2); C to 1 Mo; C to 3 Mo (×2); O to 1 Mo (×2)"}, "after": {"eV_against_the_top_on_the_structures_mesh": -0.83, "parting_C14–H15_Å": 2.57, "bonded": "Mo to 4 Mo; C to 2 Mo (×4); H to 1 Mo; H to 2 Mo; C to 3 Mo (×2); O to 1 Mo (×2)"}}, "at_the_top": {"bonds_to_the_slab_Å": {"Mo1–Mo(s)": [2.56, 2.83, 2.87, 3.18], "C2–Mo(s)": [2.27, 2.37], "H3–Mo(s)": [2.1], "C5–Mo(s)": [2.41, 2.46], "C7–Mo(s)": [2.23, 2.52], "C14–Mo(s)": [2.27], "H15–Mo(s)": [1.82], "C20–Mo(s)": [2.1, 2.23, 2.32], "O21–Mo(s)": [2.11], "C22–Mo(s)": [2.12, 2.18, 2.24], "O23–Mo(s)": [2.1]}, "own_bonds_Å": {"Mo1–C5": 2.52, "C2–C5": 1.47, "Mo1–H6": 2.05, "C5–H6": 1.15, "C5–C7": 1.5, "Mo1–C10": 2.27, "Mo1–C12": 2.26, "C10–C12": 1.44, "Mo1–C14": 2.38, "C12–C14": 1.46, "Mo1–C16": 2.35, "C14–C16": 1.45, "Mo1–C18": 2.32, "C10–C18": 1.43, "C16–C18": 1.42, "Mo1–C20": 2.28, "C20–O21": 1.32, "Mo1–C22": 2.25, "C22–O23": 1.34}, "bader_charge_e": -3.27, "bader_charges_e": {"Mo1": 0.97, "C2": -0.36, "C5": -0.28, "C7": -0.34, "C10": -0.15, "C12": -0.19, "C14": -0.32, "C16": -0.11, "C18": -0.14, "C20": -0.14, "O21": -1.08, "C22": -0.22, "O23": -1.06}, "work_function_eV": {"the_layer_alone": 4.0, "with_it": 3.71}, "wavenumbers_cm-1": "849i 79 112 136 165 179 182 196 211 215 240 292 303 309 326 337 345 355 363 373 415 421 436 460 471 502 513 522 569 591 626 688 764 792 795 814 840 847 880 950 974 974 1002 1022 1036 1039 1071 1082 1103 1130 1149 1188 1217 1252 1305 1345 1358 1375 1387 1599 2451 2533 2732 2917 2995 2998 3123 3133 3146", "to_the_nearest_spectators_Å": ["H8–H(l) 2.17", "H17–H(l) 2.42", "O23–H(l) 2.60"], "structure_Å": "Mo1 0.00 0.00 2.03; C2 -3.01 -1.69 1.83; H3 -4.14 -1.74 1.91; H4 -2.59 -2.50 2.44; C5 -2.50 -0.33 2.08; H6 -1.80 -0.25 2.98; C7 -3.45 0.83 2.00; H8 -4.50 0.46 2.11; H9 -3.27 1.61 2.75; C10 1.32 -0.64 3.76; H11 1.08 -1.50 4.38; C12 2.10 -0.65 2.55; H13 2.61 -1.56 2.16; C14 2.28 0.69 2.02; H15 3.65 1.04 1.74; C16 1.54 1.51 2.96; H17 1.38 2.59 2.85; C18 0.98 0.73 4.00; H19 0.40 1.11 4.84; C20 -0.87 2.03 1.47; O21 -0.71 3.20 2.06; C22 -0.16 -2.15 1.39; O23 -0.27 -3.30 2.07; Mo(s) 1.34 -1.43 -0.01; Mo(s) 0.56 1.19 -0.16; Mo(s) -1.61 -1.34 0.07; Mo(s) -2.27 1.18 0.15; Mo(s) -4.27 -1.44 -0.16; Mo(s) -4.99 1.25 0.06; Mo(s) 3.19 1.15 -0.02; Mo(s) -0.45 3.67 0.02; Mo(s) -0.45 -3.94 0.07; H(l) -5.78 2.11 2.68; H(l) 2.44 4.64 2.15; H(l) 2.00 -4.56 2.11"}}, "doubts": ["Some of these results are doubtful; see the notes after them."], "notes_on_the_results": {"doubts": ["In rev-vdW-DF2 2 of 4 starts of Mo(CH2CHCH2)Cp(CO)2* didn't stay as they were. The lowest of those became MoCp(CO)2* + CH2CHCH2*, 0.06 eV above the given state, which may be short-lived.", "On PET-MAD 19 of 112 starts of Mo(CH2CHCH2)Cp(CO)2* on the clean face broke up, so it may split as it lands. Its state is only the lowest that stayed whole."]}, "run_times": ["a search for a fragment's layers with the learned potential PET-MAD (188 atoms): 5,809 s on 16 vCPUs (Intel Xeon).", "anneals by molecular dynamics, and relaxations with a learned potential, and not DFT (124 atoms): 126 s on one shared H100.", "relaxations with a learned potential, and not DFT (124 atoms): 2 s on one shared H100.", "rev-vdW-DF2 relaxation of a slab in our DFT code, 4 runs (124 atoms): 165 to 230 s each on 16 vCPUs (AMD EPYC, Intel Xeon).", "rev-vdW-DF2 single point on a slab in our DFT code, with a search for lower electronic states, 2 runs (124 atoms): 81 to 668 s each on 16 vCPUs (AMD EPYC).", "a search for a fragment's poses with the learned potential PET-MAD (123 atoms): 1,533 s on 16 vCPUs (AMD EPYC).", "a search for a step's saddles with the learned potential PET-MAD, 2 runs (123 to 147 atoms): 1,959 to 5,003 s each on 16 vCPUs (AMD EPYC, Intel Xeon).", "a search for a fragment's poses among spectators with the learned potential PET-MAD (147 atoms): 2,210 s on 16 vCPUs (Intel Xeon).", "rev-vdW-DF2 search for a saddle and its ends in our DFT code, with the learned potential PET-MAD choosing the steps (147 atoms): 3,420 s on 16 vCPUs (Intel Xeon).", "r²SCAN+rVV10 single point on a slab in our DFT code, with a search for lower electronic states, 2 runs (124 to 147 atoms): 357 to 1,274 s each on 16 vCPUs (AMD EPYC, Intel Xeon).", "optB88-vdW single point on a slab in our DFT code, with a search for lower electronic states, 2 runs (124 to 147 atoms): 109 to 118 s each on 16 vCPUs (AMD EPYC, Intel Xeon).", "RPBE single point on a slab in our DFT code, with a search for lower electronic states, 2 runs (124 to 147 atoms): 120 to 188 s each on 16 vCPUs (AMD EPYC, Intel Xeon).", "a run of our DFT code that needed more memory (147 atoms): 299 s on 16 vCPUs (AMD EPYC).", "rev-vdW-DF2 single point on a slab in our DFT code, with a search for lower electronic states (147 atoms): 373 s on 32 vCPUs (AMD EPYC).", "rev-vdW-DF2 force constants of an adsorbate by finite differences in our DFT code, 4 runs (147 atoms): 981 to 1,720 s each on 16 vCPUs (AMD EPYC)."]}